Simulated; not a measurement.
{"formula": "LuAsO4", "space_group": "I4_1/amd", "property": "spin–orbit splittings at the band edges", "method": {"name": "r²SCAN with spin–orbit coupling", "program": "dft", "known_error": "In our tests on 11 semiconductors with no atom heavier than tellurium, r²SCAN's split-off energies were typically 5% under the measured ones (in Carrier and Wei, arXiv:cond-mat/0403409), while its gaps are usually too narrow, and its spin splittings have had only one test against measurement (Sakano et al., arXiv:1205.3005)."}, "notes": ["The bands, and so the gap, were made self-consistent with spin–orbit coupling, with no atom moved.", "The crystal has an inversion, which with time reversal keeps every level twofold, so no band's spins are split.", "r²SCAN puts lutetium's filled 4f level too high, so it may form the valence top here or mix into it, where a real crystal's doesn't.", "Coordinates of k are in the reciprocal axes of the conventional cell.", "The remaining notes are on the crystal's structure and ground state.", "The gap in r²SCAN is typically 20 to 30% too narrow, by our tests."], "structure": {"origin_choice": 2, "cell": {"a": 6.958, "c": 6.234}, "sites": [["Lu", "4a", 0, 0.75, 0.125], ["As", "4b", 0, 0.25, 0.375], ["O", "16h", 0, 0.067, 0.1976]], "relaxed_in": "r²SCAN", "starting_structure": "a measured one from the Crystallography Open Database"}, "values": {"r²SCAN_gap_without_the_coupling_eV": 4.71, "r²SCAN_gap_with_the_coupling_eV": 4.61, "valence_top_at": "near k = (0, 0, 0.58)", "conduction_bottom_at": "Γ", "valence_spin_splitting_meV": 0, "valence_spin_splitting_coefficient_α_eV_Å": 0, "conduction_spin_splitting_meV": 0, "conduction_spin_splitting_coefficient_α_eV_Å": 0}, "ground_state": {"method": "r²SCAN", "program": "dft", "energy_above_hull_meV_per_atom": 0, "magnetic_order": "none"}, "notes_on_the_results": {"notes": ["Without the coupling, neither edge is a threefold level that lies clear of the other bands, so no split-off energy is given."]}, "run_times": {"this_property": ["r²SCAN+SOC single point with band energies (12 atoms, 4×4×4 k-mesh, with a search for the band edges over many further k-points): 7 s on 16 vCPUs (AMD EPYC)."]}}